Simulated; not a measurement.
{"step": "cyclo[C(CH2)CCHCHCH]* → cyclo[C(CH2)CCCHCH]* + H*", "face": "ScSi(010)", "about": "Part of a network of reactions for the thermal atomic layer deposition of ScSi on itself. The slab was cut from the crystal at rev-vdW-DF2's lattice (a = 3.975, b = 9.870, c = 3.658 Å), and is 7.6 Å thick, with its lowest 50% of atoms held and Sc and Si outermost. In rev-vdW-DF2 it had the lowest surface energy of 26 endings of 9 low-index faces that aren't polar, each in its smallest cell, at chemical potentials midway between those of the film's equilibria with its two neighbouring solids. In rev-vdW-DF2's tests of this slab with Cl, CO and an adatom, a finer k-mesh than the energies' moved an energy of adsorption by up to 0.01 eV (0.6%), a wider cell (where the site was the same) by 0.007 eV (0.3%), and more held layers by 0.02 eV (1.1%), where the percentages are of those energies' mean size. Its low work function can bring the program's warning of density in the vacuum, but 7.5 Å more vacuum moved the energies of HN(CH₃)₂, CH₃ and Br by at most 0.001 eV (0.1% of their binding).", "method": "Plane-wave PAW DFT in our DFT code. rev-vdW-DF2 made the structures and vibrations, from starts that learned potentials proposed, and r²SCAN+rVV10, optB88-vdW and RPBE are single points on those structures. optB88-vdW is close kin to rev-vdW-DF2, so their agreement shows little, and RPBE has no dispersion, so it binds large fragments too weakly. A star marks what is adsorbed. Each fragment is alone in its cell on a clean face, where a film that grows is crowded and rough. Energies are electronic, with no zero-point energy unless they say so. The slab is Sc32Si32, with its lowest 32 atoms held, in a cell of 1.16 nm² by 25 Å, with a dipole correction. Its k-mesh is 2×2 shifted for structures and 3×3 for energies, which are extrapolated from a Gaussian smearing of 0.2 eV. Each energy had a search for lower electronic states. rev-vdW-DF2's also tested for a magnet, and the other methods have spin only where it found one. Wavenumbers are with the slab held still, so by the reduced mass the stretch of a bond to one of its atoms is too low, by up to about half where that atom is much the lighter. Reactants and products are each at their lowest found, and apart, from runs that aren't among those timed here. Atoms count as bonded within 1.22 times the sum of their covalent radii plus 0.1 Å, and hollows of different stacking aren't told apart.", "search": "The learned potential PET-MAD began 18 scans and 40 guesses with the bonds half made, and refined the lowest, which it also tried at 24 other places. Another learned potential climbed from 32 copies of the lowest tops. DFT tried 4 of the lowest paths, and a lower one may exist. Moves between sites and conformers are taken to be faster than the step. One calculator jumped between all these structures, which is the likely cause of any warning on its trajectory's energy.", "known_errors": ["Against 15 barriers of small molecules on Ru, Rh, Ir and NiAl, derived from measurements (three are those of functionals that match molecular beams, one of them RPBE), the mean absolute error was 0.41 eV (46% of the mean size) in rev-vdW-DF2, 0.50 (55%) in r²SCAN+rVV10, 0.35 (39%) in optB88-vdW and 0.16 (18%) in RPBE. On average rev-vdW-DF2 put the 7 from the gas 0.56 eV (77%) too low, the 5 splittings on the surface 0.29 eV (31%) too low and the 3 recombinations 0.28 eV (22%) too high. In rev-vdW-DF2, 29 differences between them of over 0.2 eV (0.87 on average) were 58% off, and 86% had the right sign. So rev-vdW-DF2 missed our pass mark (0.2 eV and 25%, with differences under 50% off and 85% right in sign). RPBE met it. Trends between faces are barely tested. No measured case had a halogen, a precursor or a large ligand, or was on Mo or a silicide.", "A random 162 steps were searched again on PET-MAD alone, about three times as hard and from another seed. In rev-vdW-DF2 its top was over 0.1 eV lower (about 14% of a typical barrier) in 24, and that much higher in 11. Only 10 of the lower ones were converged saddles that lead to the products, and those were at most 0.5 eV lower.", "As a test of the program alone, VASP made r²SCAN+rVV10 single points on the same structures for 1099 steps of smaller fragments without spin. Its barriers differed from our DFT code's by a mean 0.004 eV (0.6% of their mean size), and by at most 0.03."], "outcome": "The top is a saddle that was converged on DFT's forces, with a negative curvature along its mode. DFT relaxations from its two sides gave the structures before and after it. Those could stop at 0.05 eV/Å, so either may be a shelf and no true minimum.", "top_above_the_reactants_eV": {"rev-vdW-DF2": 1.44, "r²SCAN+rVV10": 1.51, "optB88-vdW": 1.54, "RPBE": 1.66, "range": "0.22 eV, 14% of their mean size (0.10 eV without RPBE)"}, "reaction_energy_eV": {"rev-vdW-DF2": 0.16, "r²SCAN+rVV10": 0.16, "optB88-vdW": 0.2, "RPBE": 0.39, "range": "0.23 eV, 101% of their mean size (0.04 eV without RPBE)", "signs": "agree"}, "rates": {"about": "By transition-state theory, at kT/h over the highest in free energy of the top and the two sides, with no tunnelling, diffusion or count of equivalent paths. Where two fragments meet, a constant is per site, and is to be multiplied by both coverages. The adsorbate's atoms vibrate harmonically on a rigid slab, with imaginary modes and those under 50 cm⁻¹ raised to that, which understates the entropy of what is loosely bound.", "°C": [200, 300, 400], "forward": {"rev-vdW-DF2_zero_point_change_to_the_top_eV": -0.18, "rev-vdW-DF2_prefactor_over_the_top_at_300_°C_per_s": "8.5e+12", "log10_rate_constant_per_s": {"rev-vdW-DF2": [-0.5, 1.9, 3.6], "r²SCAN+rVV10": [-1.2, 1.3, 3.1], "optB88-vdW": [-1.6, 1.0, 2.8], "RPBE": [-2.9, -0.1, 1.9], "range": [2.4, 2.0, 1.7], "range_without_RPBE": [1.1, 0.9, 0.8]}}, "backward": {"rev-vdW-DF2_zero_point_change_to_the_top_eV": -0.04, "rev-vdW-DF2_prefactor_over_the_top_at_300_°C_per_s": "1.4e+13", "log10_rate_constant_per_s": {"rev-vdW-DF2": [-0.1, 2.3, 4.0], "r²SCAN+rVV10": [-0.8, 1.7, 3.4], "optB88-vdW": [-0.7, 1.7, 3.5], "RPBE": [-0.1, 2.3, 3.9], "range": [0.7, 0.6, 0.6], "range_without_RPBE": [0.7, 0.6, 0.6]}}}, "in_rev-vdW-DF2": {"apart": {"cyclo[C(CH2)CCHCHCH]*": "C to 2 Sc (×2); C to 1 Sc (×4)", "cyclo[C(CH2)CCCHCH]*": "C to 1 Sc (×4); C to 2 Sc and 1 Si (×2)", "H*": "H to 2 Sc"}, "along_the_path": {"before": {"eV_against_the_top_on_the_structures_mesh": -1.02, "parting_C6–H7_Å": 1.11, "bonded": "C to 1 Sc (×4); C to 2 Sc and 1 Si; C to 2 Sc; H to 1 Sc"}, "top": {"eV_against_the_top_on_the_structures_mesh": 0.0, "parting_C6–H7_Å": 1.65, "bonded": "C to 1 Sc (×4); C to 2 Sc and 1 Si; C to 2 Sc; H to 1 Sc and 1 Si"}, "after": {"eV_against_the_top_on_the_structures_mesh": -0.61, "parting_C6–H7_Å": 2.71, "bonded": "C to 1 Sc (×3); C to 2 Sc (×2); C to 2 Sc and 1 Si; H to 2 Sc and 1 Si"}}, "at_the_top": {"bonds_to_the_slab_Å": {"C1–Sc(s)": [2.27], "C4–Sc(s)": [2.72], "C5–Si(s)": [1.94], "C5–Sc(s)": [2.44, 2.48], "C6–Sc(s)": [2.17, 2.41], "H7–Si(s)": [1.84], "H7–Sc(s)": [1.96], "C8–Sc(s)": [2.49], "C10–Sc(s)": [2.61]}, "own_bonds_Å": {"C1–C4": 1.45, "C4–C5": 1.47, "C5–C6": 1.48, "C6–C8": 1.41, "C4–C10": 1.43, "C8–C10": 1.42}, "bader_charge_e": -2.45, "bader_charges_e": {"C1": -0.38, "C4": -0.07, "C5": -0.96, "C6": -0.48, "C8": -0.14, "C10": -0.16}, "work_function_eV": {"clean": 2.93, "with_it": 3.39}, "d_band_centre_of_the_bonded_atoms_when_clean_eV": 1.38, "largest_move_of_a_slab_atom_Å": 0.25, "wavenumbers_cm-1": "1147i 101 142 182 259 300 339 350 374 439 562 596 638 700 757 796 828 833 926 942 997 1040 1155 1212 1239 1287 1362 1373 1412 2931 2998 3077 3103", "structure_Å": "C1 0.00 0.00 2.21; H2 -0.41 -0.72 2.93; H3 1.05 0.21 2.45; C4 -0.79 1.21 2.07; C5 -0.47 2.37 1.22; C6 -1.38 3.46 1.60; H7 -2.02 4.86 1.00; C8 -2.32 2.91 2.50; H9 -3.13 3.46 2.99; C10 -2.02 1.53 2.73; H11 -2.53 0.88 3.43; Sc(s) 0.13 -0.83 0.10; Sc(s) -2.65 1.94 0.23; Si(s) -0.02 1.91 -0.62; Sc(s) -0.33 4.56 0.06; Si(s) -3.03 4.58 -0.51"}}, "run_times": ["a search for a fragment's poses with the learned potential PET-MAD (75 atoms): 867 s on 16 vCPUs (Intel Xeon).", "a search for a step's saddles with the learned potential PET-MAD (75 atoms): 1,278 s on 16 vCPUs (Intel Xeon).", "rev-vdW-DF2 search for a saddle and its ends in our DFT code, with the learned potential PET-MAD choosing the steps, 2 runs (75 atoms): 538 to 783 s each on 16 vCPUs (Intel Xeon).", "rev-vdW-DF2 relaxation of a slab in our DFT code (64 atoms): 66 s on 16 vCPUs (Intel Xeon).", "rev-vdW-DF2 single point on a slab in our DFT code, with a search for lower electronic states, 3 runs (64 to 75 atoms): 26 to 284 s each on 16 vCPUs (AMD EPYC, Intel Xeon).", "r²SCAN+rVV10 single point on a slab in our DFT code, with a search for lower electronic states, 2 runs (64 to 75 atoms): 99 to 188 s each on 16 vCPUs (AMD EPYC, Intel Xeon).", "optB88-vdW single point on a slab in our DFT code, with a search for lower electronic states, 2 runs (64 to 75 atoms): 34 to 95 s each on 16 vCPUs (AMD EPYC, Intel Xeon).", "RPBE single point on a slab in our DFT code, with a search for lower electronic states, 2 runs (64 to 75 atoms): 48 to 129 s each on 16 vCPUs (Intel Xeon).", "searches for saddles and their ends with a learned potential, and not DFT (75 atoms): 17 s on one shared H100.", "rev-vdW-DF2 force constants of an adsorbate by finite differences in our DFT code, 2 runs (75 atoms): 441 to 686 s each on 16 vCPUs (AMD EPYC, Intel Xeon)."]}